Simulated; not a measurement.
{"formula": "Cs3Ca2I2Br5", "space_group": "I4/mmm", "property": "electric field gradients and quadrupole couplings", "method": {"name": "r²SCAN+rVV10", "program": "dft", "known_error": "In our tests on 74 crystals, 83 quadrupole couplings of various elements lay typically 10% from the measured ones, and within 25% four times in five, though small ones can be far off."}, "notes": ["The gradients are for atoms at rest. Vzz is the tensor's principal value of largest size. A coupling is the size of eQVzz/h, for the isotope's tabulated quadrupole moment Q (Stone, IAEA, INDC(NDS)-0833, 2021). A site's number counts its element's sites in the structure's order.", "Spin–orbit coupling is left out, which can move the gradients at and beside I. In our tests it moved some heavy elements' by next to nothing, and Bi's in Bi₂Se₃ by over half.", "The remaining notes are on the crystal's structure and ground state.", "The gap of a halide in r²SCAN+rVV10 is typically 25 to 35% too narrow, by our tests.", "With spin–orbit coupling a gap in r²SCAN+rVV10 is usually too narrow, so it needn't be nearer the real one than the gap without."], "structure": {"cell": {"a": 5.656, "c": 30.134}, "sites": [["Cs", "2a", 0, 0, 0], ["Cs", "4e", 0, 0, 0.1764], ["Ca", "4e", 0, 0, 0.4053], ["I", "4e", 0, 0, 0.3027], ["Br", "2b", 0, 0, 0.5], ["Br", "8g", 0, 0.5, 0.0912]], "relaxed_in": "r²SCAN+rVV10", "starting_structure": "a calculated one from the Alexandria database"}, "values": {"sites": {"Cs1": {"Vzz_1e21_V_per_m2": 0.64, "asymmetry": 0.0, "isotope": "133Cs", "quadrupole_coupling_size_MHz": 0.053, "highest_NQR_line_MHz": 0.011}, "Cs2": {"Vzz_1e21_V_per_m2": -0.6, "asymmetry": 0.0, "isotope": "133Cs", "quadrupole_coupling_size_MHz": 0.05, "highest_NQR_line_MHz": 0.011}, "Ca": {"Vzz_1e21_V_per_m2": 0.088, "asymmetry": 0.0, "isotope": "43Ca", "quadrupole_coupling_size_MHz": 0.087, "highest_NQR_line_MHz": 0.019}, "I": {"Vzz_1e21_V_per_m2": 6.17, "asymmetry": 0.0, "isotope": "127I", "quadrupole_coupling_size_MHz": 103, "highest_NQR_line_MHz": 30.8}, "Br1": {"Vzz_1e21_V_per_m2": 8.38, "asymmetry": 0.0, "Vzz_axis": "along c (towards a neighbouring Ca)", "isotope": "79Br", "quadrupole_coupling_size_MHz": 62.5, "highest_NQR_line_MHz": 31.3}, "Br2": {"Vzz_1e21_V_per_m2": 7.6, "asymmetry": 0.19, "Vzz_axis": "at right angles to c (towards a neighbouring Ca)", "isotope": "79Br", "quadrupole_coupling_size_MHz": 56.8, "highest_NQR_line_MHz": 28.6}}}, "ground_state": {"method": "r²SCAN+rVV10", "program": "dft", "energy_above_hull_meV_per_atom": 0, "magnetic_order": "none"}, "notes_on_the_results": {"notes": ["By Löwdin's projections, Br1's p orbital along the axis of Vzz holds 1.79 electrons, and the two across it 1.85 each on average; Br2's p orbital along the axis of Vzz holds 1.79 electrons, and the two across it 1.84 each on average. These counts move charge from anions to cations, so they compare only between sites with like neighbours, and to about 0.03 electron. In our tests an imbalance of under 0.2 electron followed the gradient poorly."]}, "run_times": {"this_property": ["r²SCAN+rVV10 single point with electric field gradients (12 atoms, 100 k-points): 33 s on 4 vCPUs (Intel Xeon).", "r²SCAN+rVV10 single point (12 atoms, 100 k-points): 43 s on 4 vCPUs (Intel Xeon).", "Together these used 5.1 vCPU-minutes."]}}